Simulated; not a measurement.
{"formula": "Ca2MgN2", "space_group": "P2_1/c", "property": "lattice thermal conductivity", "of": {"temperature_K": 300}, "method": {"name": "the phonons' Boltzmann equation with three-phonon, four-phonon and isotope scattering, and wave-like tunnelling between branches, on forces from r²SCAN", "program": "The DFT code, phono3py 4.13 and FourPhonon 1.3, with our own scripts for the force constants", "known_error": "In our test of r²SCAN near 300 K on 44 crystals that are bonded in three dimensions, it lay typically 13% above single crystals' measured values and 50% above polycrystals', and one in ten was off by a factor of 2."}, "notes": ["Ca and Mg are ordered here on sites with like surroundings, over which a real sample may mix them at random. The conductivity is the ordered model's. Scattering by disorder is left out, so the disordered alloy's may be several times lower, above all where it mixes unlike masses.", "The conductivity is a mean over directions, for the perfect lattice as it is at 0 K, whether or not that survives to this temperature.", "The force constants were fitted to the forces in 70 randomly displaced supercells, with Born charges found by perturbation theory with r²SCAN.", "The strongest bonds set the cubic forces' share, which says little of a loosely held atom.", "The carriers' medians are weighted by the heat that each mode carries, and that of the free path needn't be the product of the other two. These medians follow whichever modes still carry the heat, so more scattering can raise them.", "Branches are counted from the lowest at each wavevector.", "The phonons' mesh has 343 wavevectors, and a listed mode's share of the heat is that of all its equivalent wavevectors together. The modes nearest Γ also stand for the longer waves that the mesh misses, so their shares, and those of the lowest frequencies, depend on the mesh.", "Tunnelling between branches is in the conductivity, and is left out of the shares of the heat and of the medians.", "An element's sites are numbered in the order in which the structure lists them.", "Wavevectors q are in the reciprocal axes of the conventional cell.", "The remaining notes are on the crystal's structure and ground state.", "The gap in r²SCAN is typically 20 to 30% too narrow, by our tests."], "values": {"conductivity_W_per_m_K": 6.9, "conductivity_by_axis_W_per_m_K": {"a": 5.7, "b": 7.2, "c": 7.6}, "principal_conductivities_W_per_m_K": [5.0, 7.2, 8.6], "isotopically_pure_conductivity_W_per_m_K": 7.0, "conductivity_in_100_nm_grains_W_per_m_K": 4.4, "conductivity_by_axis_within_one_100_nm_grain_W_per_m_K": {"a": 3.7, "b": 4.5, "c": 4.8}, "frequency_below_which_heat_is_carried_in_100_nm_grains_cm-1": {"50%": 82, "90%": 219}, "percent_of_heat_by_the_lowest_three_branches_in_100_nm_grains": 66, "lattice_thermal_diffusivity_mm2_per_s": 3.2, "isochoric_heat_capacity_MJ_per_m3_K": 2.17, "heat_carriers": {"median_free_path_nm": 57, "median_speed_km_per_s": 4.3, "median_lifetime_ps": 12, "percent_of_heat_capacity_that_carries_half_the_heat": 0.54}, "frequency_below_which_heat_is_carried_cm-1": {"50%": 67, "90%": 178}, "percent_of_heat_by_frequency_cm-1": {"0 to 50": 33, "50 to 75": 26, "75 to 100": 17, "100 to 125": 8, "125 to 150": 3, "150 to 175": 3, "175 to 200": 2, "200 to 225": 3, "225 to 250": 1, "over 250": 4}, "percent_of_heat_by_branch": {"1": 21, "2": 38, "3": 20, "4": 5, "5": 1, "6": 1, "7 to 60": 15}, "modes_that_carry_the_most_heat": [{"branch": 2, "at": "q = (0, 1/7, 0)", "equivalent_wavevectors": 2, "frequency_cm-1": 34, "speed_km_per_s": 5.7, "lifetime_ps": 86, "percent_of_heat": 4.7}, {"branch": 2, "at": "q = (0, 0, 1/7)", "equivalent_wavevectors": 2, "frequency_cm-1": 37, "speed_km_per_s": 5.4, "lifetime_ps": 62, "percent_of_heat": 4.6}, {"branch": 2, "at": "q = (1/7, 0, 0)", "equivalent_wavevectors": 2, "frequency_cm-1": 34, "speed_km_per_s": 5.2, "lifetime_ps": 60, "percent_of_heat": 4.0}, {"branch": 3, "at": "q = (1/7, 1/7, 0)", "equivalent_wavevectors": 4, "frequency_cm-1": 72, "speed_km_per_s": 7.9, "lifetime_ps": 15, "percent_of_heat": 3.5}, {"branch": 3, "at": "q = (0, 1/7, 1/7)", "equivalent_wavevectors": 4, "frequency_cm-1": 76, "speed_km_per_s": 8.0, "lifetime_ps": 12, "percent_of_heat": 3.0}, {"branch": 2, "at": "q = (0, 1/7, 1/7)", "equivalent_wavevectors": 4, "frequency_cm-1": 43, "speed_km_per_s": 4.8, "lifetime_ps": 30, "percent_of_heat": 2.7}, {"branch": 2, "at": "q = (1/7, 1/7, −1/7)", "equivalent_wavevectors": 4, "frequency_cm-1": 49, "speed_km_per_s": 5.9, "lifetime_ps": 20, "percent_of_heat": 2.6}, {"branch": 3, "at": "q = (0, 1/7, 0)", "equivalent_wavevectors": 2, "frequency_cm-1": 42, "speed_km_per_s": 6.9, "lifetime_ps": 23, "percent_of_heat": 1.9}], "heat_capacity_weighted_anharmonic_linewidth_percent_of_frequency": 2.5, "cubic_forces_at_classical_thermal_displacements_percent_of_harmonic": 15, "four_phonon_percent_of_heat_carrying_phonons_scattering": 3, "tunnelling_percent_of_conductivity": 9}, "structure": {"cell": {"a": 6.273, "b": 8.143, "c": 6.187, "beta": 97.3}, "sites": [["Ca", "4e", 0.0682, 0.1326, 0.1973], ["Ca", "4e", 0.3343, 0.6326, 0.9464], ["Mg", "4e", 0.3732, 0.1132, 0.8865], ["N", "4e", 0.2715, 0.5938, 0.558], ["N", "4e", 0.2793, 0.1577, 0.5504]], "relaxed_in": "r²SCAN", "starting_structure": "a calculated one from the Materials Project"}, "ground_state": {"method": "r²SCAN", "program": "dft", "energy_above_hull_meV_per_atom": 61, "magnetic_order": "none"}, "notes_on_the_results": {"notes": ["The direction of the lowest principal value lies 25° from a.", "The conductivity would be 3% higher without four-phonon scattering, and unchanged in the relaxation-time approximation.", "Our own correction for the longest sound waves, which phono3py's mesh samples poorly, gives 16% of the conductivity.", "The grains' walls are taken to scatter every phonon. The conductivity in grains includes 0.60 W/(m K) of tunnelling, which was calculated again with the walls' scattering added to the modes' widths. The values by axis within one grain include tunnelling.", "Tunnelling isn't calculated again for the mean values without four-phonon scattering and with one isotope of each element, but is held at 0.59 W/(m K).", "By the fitted force constants, the lowest optical mode at Γ is 107 cm⁻¹, with 74% of its kinetic energy on Ca (54% on Ca1 and 20% on Ca2), 15% on Mg and 11% on N (11% on N2); and the lowest mode of the waves that double the cell, at q = (0, 1/2, 0), is 58 cm⁻¹, with 66% of its kinetic energy on Ca (42% on Ca1 and 24% on Ca2), 17% on N and 17% on Mg. A mode can be low because its atoms are heavy, so these shares needn't show which atom is held most loosely.", "A separate calculation of its harmonic spectrum, by frozen waves, found no imaginary mode at its own wavevectors."]}, "run_times": {"this_property": ["Drawing of randomly displaced supercells: 2 s on 4 vCPUs (Intel Xeon).", "r²SCAN single point, 43 runs: from 15 s (60 atoms, 6 k-points) to 6.2 min (100 atoms, 2×2×2 k-mesh) on 4 vCPUs, summing to 51 min.", "r²SCAN single point, 25 runs: from 9 s (80 atoms, 4 k-points) to 37 s (100 atoms, 2×2×2 k-mesh) on 16 vCPUs, summing to 8.2 min.", "r²SCAN single point, 6 runs (100 atoms): from 3 s (2×2×2 k-mesh) to 3 s (6 k-points) on one H100 GPU, summing to 20 s.", "r²SCAN DFPT permittivity and Born charges with their ground state (20 atoms, 60 k-points, further k-points of its own for the field's response): 42 s on 16 vCPUs (AMD EPYC).", "phono3py and FourPhonon, phonon Boltzmann transport with three-phonon scattering and randomly sampled four-phonon processes, after a fit of force constants to given forces (20 atoms, 343 three-phonon q-points): 6.7 min on 16 vCPUs (Intel Xeon).", "Together these used 7.6 vCPU-hours and 20 s of an H100."]}}